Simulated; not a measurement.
{"formula": "Sr2Si", "space_group": "Pnma", "property": "point defect", "of": {"defect": "Li on Sr's site", "site": ["Sr", "4c", 0.1506, 0.25, 0.5785]}, "method": {"name": "DD-RSH-CAM supercell at one k-point, with the atoms held where r²SCAN left them after a search in PBEsol, and corrected for its size", "program": "VASP 6.6.1, with our DFT code for the band gap and the permittivities, and pydefect 0.10.1 for the correction", "known_error": "Four deep acceptors' levels were 0.4 to 1.2 eV deeper than measured."}, "notes": ["Charges from +1 to −1 were calculated, in a supercell of 48 atoms whose images lie 12.6 Å apart. There, at one mean-value k-point, away from Γ, VASP relaxed eleven defect structures with PBEsol, and then, with r²SCAN, the best at each charge that the defect held. A relaxation stops, often at its first step in the second functional, once it is predicted to gain under 4 meV more in the first or 8 meV in the second, and that gain is counted. One that runs out of steps may have up to 50 meV left. The size correction (after Kumagai and Oba) uses a static permittivity of 22 to 26 by axis. Of two sites it is on the one that is lowest at a charge of −1, by 0.22 eV in PBEsol. Its other charges were started only there, and on another site its levels may differ.", "Only the nearest neighbours are listed, so longer bonds may be left out.", "A shallow level's depth isn't the hybrid's own, since the model takes its mass and permittivity from the study in r²SCAN."], "caution": "Some of these results are doubtful; see the notes after them.", "values": {"host_band_gap_eV": 0.76, "stable_charges": [0, -1], "transition_levels": [{"charges": "0/-1", "above_valence_band_eV": 0.01, "below_conduction_band_eV": 0.75, "kind": "shallow acceptor"}]}, "structure": {"cell": {"a": 8.132, "b": 5.142, "c": 9.58}, "sites": [["Sr", "4c", 0.0187, 0.25, 0.1739], ["Sr", "4c", 0.1506, 0.25, 0.5785], ["Si", "4c", 0.2532, 0.25, 0.8985]], "relaxed_in": "r²SCAN", "starting_structure": "a measured one from the Crystallography Open Database"}, "ground_state": {"method": "r²SCAN", "program": "our DFT code", "energy_above_hull_meV_per_atom": 0, "magnetic_order": "none"}, "notes_on_the_results": {"notes": ["VASP then ran DD-RSH-CAM on two of the defect's structures and on the perfect cell, with the atoms held. Those are the states that were stable in r²SCAN or might become so, and the hybrid hasn't tested any other charge. The valence-band top is the perfect cell's highest level, moved by r²SCAN's step from its k-point to the true top, and the gap of 0.8 eV is DD-RSH-CAM's by our DFT code. DD-RSH-CAM's share of exact exchange falls from 100% at short range to 8% at long range, which is the inverse of the crystal's electronic permittivity, and is half way between at 0.4 Å.", "As the Fermi level rises through the gap, the defect's charge goes from 0 to −1. (0/−1) is shallow: no deeper state of its hole was found, and a hydrogen-like model with a calculated band mass of 0.5 free-electron masses binds it by roughly 0.011 eV. No positive state was found to be stable in the gap.", "Counting from the valence-band top, the study from r²SCAN's energies, in HSE06's gap of 0.8 eV, has (0/−1) shallow, about 0.011 eV from the valence-band top by a hydrogen-like model.", "At a charge of −1, it has 4 Si at 3.04 to 3.27 Å and 7 Sr at 3.54 to 3.75 Å, where Sr had 4 Si at 3.18 to 3.24 Å and 7 Sr at 3.76 to 3.86 Å.", "In DD-RSH-CAM some of the charge is in a band at a charge of 0, so that state is left out.", "These further numbers aren't settled. A state at a charge of 0 isn't counted, since some of the charge is in a band. If it is counted, then by DD-RSH-CAM's own states, at 0 and −1, (0/−1) lies 0.18 eV above the valence-band top. The energy of so spread a hole depends on the cell. At its one k-point, the perfect crystal's highest filled level lies 0.10 eV below the valence-band top, and the hole gains up to 0.13 eV by exchange with itself.", "The remaining notes are on the crystal's structure and ground state.", "At its size, the gap in r²SCAN is typically 20 to 40% too narrow, by our tests, and can be under half the real one."]}, "run_times": {"this_property": ["Our DFT code, r²SCAN DFPT permittivity and Born charges with their ground state (12 atoms, 108 k-points, further k-points of its own for the field's response): 41 s on 16 vCPUs (AMD EPYC).", "Our DFT code, RPA@r²SCAN dielectric matrix at one q-point with its ground state (12 atoms, 2 k-points, 1,671 empty bands, 150 eV screening cutoff): 59 s on 16 vCPUs (AMD EPYC).", "Our DFT code, DD-RSH-CAM single point (12 atoms, 54 k-points): 67 s on 32 vCPUs (AMD EPYC).", "Our DFT code, DD-RSH-CAM's screened stand-in single point with band energies (12 atoms, 54 k-points, bands at 3 k-points): 1.9 min on 32 vCPUs (AMD EPYC).", "Our DFT code, r²SCAN single point (12 atoms, 24 k-points): 4 s on 4 vCPUs (Intel Xeon 6975P-C).", "Our DFT code, HSE06 single point with band energies (12 atoms, 54 k-points, bands at 3 k-points): 86 s on 32 vCPUs (AMD EPYC).", "Our DFT code, r²SCAN single point with band energies (12 atoms, 54 k-points, bands at 4 k-points): 6 s on 4 vCPUs (AMD EPYC 9R45).", "Our DFT code, r²SCAN DFPT Γ-point phonons, permittivity and Born charges with their ground state (12 atoms, 108 k-points, further k-points of its own for the field's response): 5.6 min on 4 vCPUs (Intel Xeon 6975P-C).", "pydefect, finite-size charge corrections, 11 runs: 2 to 3 s each on 4 vCPUs (AMD EPYC), summing to 24 s.", "Its runs, timed or not, include those on the perfect crystal, and the semilocal search for the defect's structures."]}}